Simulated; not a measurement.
{"formula": "MgNi2In", "space_group": "Fm-3m", "property": "vacancy", "of": {"defect": "Mg vacancy", "ends_as": "Ni on Mg's site beside a vacancy of Ni", "charge": 0}, "method": {"name": "r²SCAN supercell, relaxed in a fixed cell", "program": "dft", "known_error": "In 25 pure metals the vacancy's energy was 0.3 eV from the measured one on average and up to 1.1 eV off; no alloy or metallic compound was checked, and of magnetic compounds only two oxides, whose O vacancies were 0.3 and 0.9 eV too high."}, "notes": ["It is in a supercell of 64 atoms that repeats every 10.6 Å.", "In the compound the chemical potential of Mg is at most its element's, and wherever it is lower, the vacancy costs less by as much."], "caution": "Some of these results are doubtful; see the notes after them.", "values": {"formation_energy_with_its_atom_put_in_its_element_eV": 1.0, "the_same_with_no_atom_moved_eV": 2.3, "element_as": "hcp Mg (space group P6_3/mmc)", "change_of_net_moment_muB": 0.0}, "structure": {"cell": {"a": 6.118}, "sites": [["Mg", "4a", 0, 0, 0], ["Ni", "8c", 0.25, 0.25, 0.25], ["In", "4b", 0.5, 0.5, 0.5]], "relaxed_in": "r²SCAN", "starting_structure": "a calculated one from the Materials Project"}, "ground_state": {"method": "r²SCAN", "program": "dft", "energy_above_hull_meV_per_atom": 15, "magnetic_order": "none"}, "notes_on_the_results": {"notes": ["The energy with no atom moved is rough, since it adds the gain by relaxing as found on the relaxation's coarser k-points.", "Relaxing moves the nearest atoms: 8 Ni by 0.01 to 2.51 Å inwards; 6 In by between 0.09 Å inwards and 0.02 Å outwards. One Ni atom moves into the empty site and leaves its own, so the defect is an antisite beside a vacancy of Ni. The distances that shorten by 0.4 Å or more, to under 3.6 Å, are 1 Ni–Ni from 5.30 to 2.50 Å, 3 Ni–Ni from 4.33 to 2.54 Å, 3 Ni–Ni from 3.06 to 2.60 Å and 3 In–Ni from 5.07 to 3.16 Å.", "The final run's finer k-points raised the vacancy's energy by 0.19 eV, which is included. A learned potential (PET-OMat) gave DFT its first guess. It also pushed the atoms around this vacancy to look for other minima, and the lowest that it reached in that way led DFT to the form that counts. Such a search can miss a still lower one. Also relaxed: the same site from the undistorted crystal, 1.24 eV higher (its largest move is In's 0.05 Å). That comparison is only on the relaxation's coarser k-points."]}, "run_times": {"this_property": ["The learned potential PET-OMat, relaxations of a supercell with a vacancy (63 atoms, 1 defect position): 44 s on 16 vCPUs (AMD EPYC).", "r²SCAN relaxation in a fixed cell, 3 runs (3×3×3 k-mesh, 4 steps): from 11 s to 54 s (both of those: 63 atoms) on 16 vCPUs, summing to 91 s.", "r²SCAN single point, 6 runs (63 atoms): from 15 s (3×3×3 k-mesh) to 2.7 min (3×3×3 k-mesh, spin-polarised) on 16 vCPUs, summing to 7.3 min.", "r²SCAN single point, 2 runs (4 atoms): 4 s (432 k-points) and 7 s (3,456 k-points) on 4 vCPUs (Intel Xeon).", "Together these used 2.6 vCPU-hours.", "Its runs, timed or not, include those on the perfect crystal, but not any shared ones behind its element's energy."]}}